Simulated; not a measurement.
{"formula": "Rb3HgMn2Br9", "space_group": "P-3m1", "property": "magnetic ordering temperature, exchange couplings and magnons", "method": {"name": "r²SCAN+U+rVV10 (U = 1.7 eV on Mn) fit to collinear orders' energies, with a classical Monte Carlo", "program": "The DFT code and UppASD 6.0.2", "known_error": "On oxides and fluorides with a U it was mostly too low, and came within a quarter of the measured ordering temperature for 7 of 9 in our first test but only 1 of 11 in a second, where it gave 0.1 to 2 times the measured one, and it was far too high for a ferromagnetic iodide."}, "notes": ["The couplings are from the energies of collinear orders, with the relaxed crystal held. 12 runs were made, in cells of up to 30 atoms. The k-meshes have 9 to 18 points.", "The Curie–Weiss temperature is much rougher than an ordering temperature, and can have the wrong sign where couplings compete.", "A coupling's neighbours are the number of such pairs that an atom of its first site has, on average.", "With the same couplings, quantum spins S would have mean-field and Curie–Weiss temperatures (S + 1)/S times as large as these classical ones.", "With a U the couplings and magnons may still be too strong. Classical spins order too low, which can hide that in the temperature.", "The values leave out spin–orbit coupling.", "The remaining notes are on the crystal's structure and ground state.", "In our tests on five chlorides and bromides, the gap in r²SCAN with a U was up to 1.5 eV too narrow.", "r²SCAN+U+rVV10 can choose the wrong magnetic order, or give one to a crystal that really has none."], "caution": "Some of these results are doubtful; see the notes after them.", "structure": {"cell": {"a": 7.623, "c": 9.347}, "sites": [["Rb", "1a", 0, 0, 0], ["Rb", "2d", "1/3", "2/3", 0.3352], ["Hg", "1b", 0, 0, 0.5], ["Mn", "2d", "1/3", "2/3", 0.8394], ["Br", "3e", 0.5, 0, 0], ["Br", "6i", 0.1704, 0.8296, 0.6726]], "relaxed_in": "r²SCAN+U+rVV10 (U = 1.7 eV on Mn)", "starting_structure": "a calculated one from the Alexandria database"}, "values": {"neel_temperature_K": 34, "mean_field_temperature_K": 82, "curie_weiss_temperature_K": -172, "model_keeps_the_order": true, "magnon_bandwidth_meV": null, "mean_spins_with_what_they_induce_μB": {"Mn": 5.0}, "chief_couplings": [{"pair": "Mn–Mn", "distance_Å": 5.33, "neighbours": 3, "spins": "opposed", "J_meV": -7.04}, {"pair": "Mn–Mn", "distance_Å": 7.62, "neighbours": 6, "spins": "parallel", "J_meV": -1.96}, {"pair": "Mn–Mn", "distance_Å": 7.72, "neighbours": 3, "spins": "opposed", "J_meV": -3.87}]}, "ground_state": {"method": "r²SCAN+U+rVV10", "program": "dft", "energy_above_hull_meV_per_atom": 38, "magnetic_order": "antiferromagnetic"}, "notes_on_the_results": {"notes": ["They are fitted to E = −Σ J e·e over pairs of unit vectors, so a positive J favours parallel spins. There are 5 couplings, out to 9.3 Å, which take in those of longer bonds. Of the couplings, 2 are too small to tell from none, and taken as none. The fit misses the energies by 0.50 meV per spin, where those energies span 33 meV per spin. So large a misfit could hide weak couplings that matter, so the results are rough.", "All of one atom's couplings add up to: Mn +21.0 meV. In such a sum each counts as positive where it favours this order. In the model, parallel spins lie 33 meV per spin above this order, with the structure held.", "Cooled in UppASD, the model ends in a spiral or canted state, 0.04 meV per spin below this order. That gain is only 0.4% of the cooled state's energy. In that state the Mn–Mn pairs at 5.33 Å that are opposed in this order have a mean cosine of −0.93, and the Mn–Mn pairs at 7.62 Å that are parallel in this order have a mean cosine of +0.81. That is so near to this order that it counts as the same.", "In one direction its order has next to no stiffness, since its layers or chains are hardly coupled or since couplings cancel, and a lone layer or chain of such spins never quite orders. So the Monte Carlo's figure is only an estimate: the temperature at which the order spreads across the finite sample that was simulated, or across one of its layers. Whether and where the real crystal orders would depend on its anisotropy and on quantum fluctuations, which are left out. Couplings that oppose this order cancel 36% of those that favour it. The Monte Carlo's figure is sensitive to errors in that share.", "Since this order isn't stable in the model, it has no magnons."]}, "run_times": {"this_property": ["r²SCAN+U+rVV10 single point, 5 runs (spin-polarised): from 20 s (15 atoms, 18 k-points) to 46 s (30 atoms, 9 k-points) on 4 vCPUs (Intel Xeon), summing to 2.7 min.", "r²SCAN+U+rVV10 single point, 7 runs (30 atoms, 12 k-points, spin-polarised): 10 to 23 s each on 16 vCPUs (Intel Xeon), summing to 2.1 min.", "UppASD, classical Heisenberg Monte Carlo temperature scan with the model's ground state (2 spins and 12 couplings per cell, supercells of some thousands of spins): 38 s on 16 vCPUs (AMD EPYC).", "Together these used 55 vCPU-minutes."]}}